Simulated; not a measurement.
{"formula": "Ac2BiScS6", "space_group": "P2_1/c", "property": "relaxed structure and formation energy", "method": {"name": "r²SCAN+rVV10", "program": "dft", "known_error": "On compounds with a large volume per atom in our tests, it missed measured formation enthalpies by 0.06 eV per atom and volumes by 1.7% on average."}, "notes": ["A learned potential took the relaxation's first steps, and DFT finished it. No distortion of lower symmetry was looked for, except any that an order of spins or orbitals brings, so the crystal may be unstable against one.", "The values with spin–orbit coupling rest on a further run, with no atom moved. All the others leave it out. In our tests on four compounds of Pb, formation energies lay 0.12 eV per atom below measured enthalpies on average without the coupling, and 0.03 below with it.", "The hull is built from a list of measured and predicted phases of these elements, in the same method. Most of those were relaxed by a learned potential and then loosely by DFT, which in a few left the potential's cell as it was.", "In our tests the cohesive energies of 22 transition metals missed by 0.4 eV per atom on average, and a compound carries its elements' errors in proportion.", "Without spin–orbit coupling, which lowers free atoms of Tl, Pb, Bi and Po, the cohesive energy is too high.", "A label such as S1 counts that element's sites, in the structure's order.", "Our list of phases has no other structure of this formula, so none was compared.", "Actinium has no stable isotope, so this crystal is radioactive.", "Without spin–orbit coupling, the gap in r²SCAN+rVV10 of a compound of Pb, Bi or Po can be far wider than the real one, as it is in PbTe and Bi₂Te₃.", "With spin–orbit coupling a gap in r²SCAN+rVV10 is usually too narrow, so it needn't be nearer the real one than the gap without."], "structure": {"cell": {"a": 6.818, "b": 7.496, "c": 12.054, "beta": 124.3}, "sites": [["Bi", "2a", 0, 0, 0], ["Sc", "2d", 0.5, 0, 0.5], ["Ac", "4e", 0.2169, 0.0923, 0.75], ["S", "4e", 0.1326, 0.1793, 0.443], ["S", "4e", 0.2707, 0.6982, 0.4381], ["S", "4e", 0.3845, 0.0381, 0.2605]], "relaxed_in": "r²SCAN+rVV10", "before_relaxation": {"source": "a calculated one from the Alexandria database", "space_group": "P2_1/c", "cell": {"a": 6.884, "b": 7.517, "c": 12.157, "beta": 124.45}, "sites": [["Bi", "2a", 0, 0, 0], ["Sc", "2d", 0.5, 0, 0.5], ["Ac", "4e", 0.2167, 0.0918, 0.7501], ["S", "4e", 0.1335, 0.1798, 0.4408], ["S", "4e", 0.2666, 0.699, 0.4358], ["S", "4e", 0.3884, 0.0409, 0.2611]]}}, "values": {"formation_energy_eV_per_atom": -1.959, "energy_above_hull_meV_per_atom": 18, "cohesive_energy_eV_per_atom": 5.25, "band_gap_eV": 1.83, "gap_is_direct": false, "least_direct_gap_eV": 2.21, "density_g_per_cm3": 5.87, "volume_Å3_per_atom": 25.45, "magnetic_order": "none", "formation_energy_with_spin_orbit_eV_per_atom": -1.919, "band_gap_with_spin_orbit_eV": 1.57, "least_direct_gap_with_spin_orbit_eV": 1.81, "dimensions_of_bonding": 3, "is_polar": false, "nearest_neighbours_Å": {"Sc–S": 2.54, "Bi–S": 2.74, "Ac–S": 2.96}, "neighbours": {"Bi": "6 S (2 at 2.74, 2 at 2.78 and 2 at 2.79 Å) [BiS₆ octahedron]", "Sc": "6 S (2 at 2.54, 2 at 2.57 and 2 at 2.61 Å) [ScS₆ octahedron]", "Ac": "8 S at 2.96 to 3.49 Å [1 more S at 4.15 Å]", "S1": "1 Sc at 2.57 Å, 1 Bi at 2.79 Å and 3 Ac (1 at 3.00, 1 at 3.19 and 1 at 3.47 Å)", "S2": "1 Sc at 2.61 Å, 1 Bi at 2.78 Å and 3 Ac (1 at 3.01, 1 at 3.19 and 1 at 3.49 Å)", "S3": "1 Sc at 2.54 Å, 1 Bi at 2.74 Å and 2 Ac at 2.96 and 2.97 Å"}, "shortest_distances_of_other_pairs_Å": {"Bi–Ac": 3.95, "Sc–Ac": 3.95}, "lowest_mixture_of_other_formulas": [{"formula": "AcScS3", "space_group": "Pnma", "share_of_atoms": 0.5, "formation_energy_eV_per_atom": -2.449, "structure_is_by_analogy": true}, {"formula": "Ac2S3", "space_group": "Pnma", "share_of_atoms": 0.25, "formation_energy_eV_per_atom": -2.557, "structure_is_by_analogy": true}, {"formula": "Bi2S3", "space_group": "Pnma", "share_of_atoms": 0.25, "formation_energy_eV_per_atom": -0.454, "structure_is_from": "the Materials Project"}], "energy_above_that_mixture_meV_per_atom": 18}, "notes_on_the_results": {"notes": ["Through its 6 S, Bi shares faces with 2 Ac, edges with 4 Ac, and corners with 6 Sc and 2 Ac. Through its 6 S, Sc shares faces with 2 Ac, edges with 4 Ac, and corners with 6 Bi and 2 Ac. Through its 8 S, Ac shares faces with 1 Bi and 1 Sc, edges with 2 Bi, 2 Sc and 4 Ac, and corners with 1 Bi, 1 Sc and 6 Ac.", "The formation energy is relative to rhombohedral Bi, hcp Sc (ferromagnetic in r²SCAN+rVV10, unlike the real metal; the moments lower that metal by about 40 meV per Sc atom), fcc Ac and orthorhombic S₈.", "No moments survive from a start with parallel spins.", "The band gap is indirect, from a point near k = (0.05, 0.15, 0.1) to the zone-boundary point k = (0.5, 0, 0). The least direct gap lies at the zone-boundary point k = (0.5, 0, 0). Here k is in the reciprocal axes of the conventional cell."]}, "run_times": {"relaxation_and_ground_state": ["The learned potential PET-MAD, first guess at the structure, which DFT may not use (20 atoms): 14 s on 4 vCPUs (AMD EPYC).", "r²SCAN+rVV10 single point, 2 runs (20 atoms): 22 s (72 k-points) and 37 s (24 k-points, spin-polarised) on 16 vCPUs (Intel Xeon).", "r²SCAN+rVV10 single point (20 atoms, 12 k-points): 43 s on 4 vCPUs (Intel Xeon).", "r²SCAN+rVV10 relaxation (20 atoms, 24 k-points, 6 steps): 2.3 min on 16 vCPUs (Intel Xeon).", "r²SCAN+rVV10 single point with band energies, 3 runs (20 atoms, 24 k-points): from 20 s (bands at 37 k-points) to 34 s (bands at 54 k-points) on 16 vCPUs (Intel Xeon), summing to 74 s.", "r²SCAN+rVV10+SOC single point with band energies, 2 runs (20 atoms, 12 k-points): 3.2 min (bands at 13 k-points) and 26 min (with a search for the band edges over many further k-points) on 16 vCPUs.", "Together these used 8.9 vCPU-hours."]}}